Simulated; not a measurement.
{"formula": "LiGaNpCl6", "space_group": "P4_2nm", "property": "relaxed structure and formation energy", "method": {"name": "r²SCAN+U (U = 1 eV on Np)", "program": "dft", "known_error": "On 18 oxides and halides of Np and Pu in our tests, each left out of the fit of its elements' energies, it missed measured formation enthalpies by 0.04 eV per atom on average, but, partly against estimated enthalpies, it put some halides 0.05 to 0.27 too low."}, "notes": ["A learned potential took the relaxation's first steps, and DFT finished it. No distortion of lower symmetry was looked for, except any that an order of spins or orbitals brings, so the crystal may be unstable against one.", "The values with spin–orbit coupling rest on a further run, with no atom moved and the spins started along c. All the others leave it out.", "The hull is built from a list of measured and predicted phases of these elements, in the same method. Most of those were relaxed by a learned potential and then loosely by DFT, which in a few left the potential's cell as it was.", "The energies of the metals with a U, and of O₂, F₂ and Cl₂, each have a shift that is fitted to measured formation enthalpies.", "In our tests on halides, partly against estimated enthalpies, the method favoured trivalent Np too much, by up to 0.25 eV per atom, which bears on the energy above the hull.", "A label such as Cl1 counts that element's sites, in the structure's order.", "The formation energy is relative to bcc Li, α-Ga, Np's fitted energy and Cl₂'s fitted energy.", "Our list of phases has no other structure of this formula, so none was compared.", "The moments on neptunium are the spins alone, without the orbital moment, which opposes the spin and is usually as large or larger. The real moments on neptunium, and their order, may be quite different, or they may vanish.", "Neptunium has no stable isotope, so this crystal is radioactive.", "The formation energy isn't corrected for spin–orbit coupling.", "In our tests on NpO₂ and PuO₂, the gap in r²SCAN+U was 0.9 to 1.4 eV too narrow (against the measured gaps in McCleskey et al., J. Appl. Phys. 113, 013515, 2013).", "r²SCAN+U can choose the wrong magnetic order, or give one to a crystal that really has none."], "caution": "Some of these results are doubtful; see the notes after them.", "values": {"formation_energy_eV_per_atom": -1.764, "energy_above_hull_meV_per_atom": 200, "band_gap_eV": 1.31, "gap_is_direct": true, "least_direct_gap_eV": 1.31, "density_g_per_cm3": 3.45, "volume_Å3_per_atom": 28.13, "magnetic_order": "ferromagnetic", "kind_of_order_is_decided_in_this_method": false, "net_moment_μB_per_formula_unit": 3.0, "band_gap_with_spin_orbit_eV": 1.28, "dimensions_of_bonding": 3, "is_polar": true, "nearest_neighbours_Å": {"Li–Cl": 2.57, "Np–Cl": 2.62, "Ga–Cl": 2.89}, "neighbours": {"Li": "6 Cl (2 at 2.57, 2 at 2.69 and 2 at 2.72 Å) [LiCl₆ octahedron, angles 81 to 94°]", "Ga": "6 Cl (2 at 2.89, 2 at 2.90 and 2 at 2.97 Å) [GaCl₆ octahedron, angles 79 to 99°]", "Np": "6 Cl (2 at 2.62 and 4 at 2.63 Å) [NpCl₆ octahedron, angles 79 to 95°]", "Cl1": "1 Li at 2.57 Å, 1 Np at 2.63 Å and 1 Ga at 2.89 Å", "Cl2": "1 Np at 2.62 Å, 1 Li at 2.69 Å and 1 Ga at 2.97 Å", "Cl3": "1 Np at 2.63 Å, 1 Li at 2.72 Å and 1 Ga at 2.90 Å"}, "shortest_distances_of_other_pairs_Å": {"Li–Np": 4.0}, "lowest_mixture_of_other_formulas": [{"formula": "LiGaCl3", "space_group": "Pnma", "share_of_atoms": 0.556, "formation_energy_eV_per_atom": -1.567, "structure_is_from": "the Materials Project"}, {"formula": "NpCl3", "space_group": "P6_3/m", "share_of_atoms": 0.444, "formation_energy_eV_per_atom": -2.461, "structure_is_from": "the Materials Project"}], "energy_above_that_mixture_meV_per_atom": 200}, "structure": {"cell": {"a": 6.452, "c": 12.163}, "sites": [["Li", "2a", 0, 0, 0], ["Ga", "2a", 0, 0, 0.3336], ["Np", "2a", 0, 0, 0.6715], ["Cl", "4c", 0.183, 0.183, 0.8388], ["Cl", "4c", 0.2065, 0.2065, 0.5219], ["Cl", "4c", 0.2128, 0.2128, 0.1563]], "relaxed_in": "r²SCAN+U (U = 1 eV on Np)", "before_relaxation": {"source": "a calculated one from the Alexandria database", "space_group": "P4_2nm", "cell": {"a": 6.516, "c": 12.247}, "sites": [["Li", "2a", 0, 0, 0], ["Ga", "2a", 0, 0, 0.3369], ["Np", "2a", 0, 0, 0.6748], ["Cl", "4c", 0.1817, 0.1817, 0.8411], ["Cl", "4c", 0.203, 0.203, 0.5249], ["Cl", "4c", 0.2154, 0.2154, 0.1604]]}}, "notes_on_the_results": {"notes": ["The lowest orders that were compared lie within 1 meV per magnetic atom of each other, so in this method the crystal would order only below about 10 K, if at all, unless other pairs of spins couple more strongly.", "Through its 6 Cl, Li shares edges with 1 Ga and 1 Np, and corners with 4 Ga and 4 Np. Through its 6 Cl, Ga shares edges with 1 Li and 1 Np, and corners with 4 Li and 4 Np. Through its 6 Cl, Np shares edges with 1 Li and 1 Ga, and corners with 4 Li and 4 Ga.", "The magnetic order is undecided, since the lowest states are too close to rank with confidence.", "Occupations of the f shells' natural orbitals, out of 1 for each spin, with U = 1 eV on Np: Np, majority 1.00 × 3, 0.16, 0.15, 0.14, 0.00 and minority 0.10, 0.09 × 2, 0.03 × 3, 0.00. These 5f orbitals are found without spin–orbit coupling, which would mix them, so the real states are combinations of them.", "The electrons with a U may settle in several states, and this is the lowest that a search found in this cell.", "The band gap is direct, at a point near k = (0.38, 0, 0). Both edges of the gap belong to the majority spin. The conduction bands are as low at a point near k = (0.2, 0.2, 0), to within 0.01 eV. Here k is in the reciprocal axes of the conventional cell."]}, "run_times": {"relaxation_and_ground_state": ["The learned potential PET-OMat, first guess at the structure, which DFT may not use (18 atoms): 8 s on 4 vCPUs (AMD EPYC).", "r²SCAN+U single point, 12 runs: from 17 s (18 atoms, 18 k-points, light settings) to 37 s (18 atoms, 18 k-points, spin-polarised, light settings) on 4 vCPUs (AMD EPYC), summing to 5.5 min.", "r²SCAN+U single point, 2 runs (36 atoms, spin-polarised, light settings): 18 s (8 k-points) and 36 s (9 k-points) on 16 vCPUs.", "r²SCAN+U search for the lowest filling of the orbitals, 2 runs (18 atoms, 8 k-points, spin-polarised, light settings): 24 s to 2.2 min each on 4 vCPUs (AMD EPYC).", "r²SCAN+U relaxation, 4 runs (spin-polarised): from 75 s (18 atoms, 18 k-points, 9 steps) to 3.0 min (36 atoms, 36 k-points, 2 steps) on 16 vCPUs, summing to 7.9 min.", "r²SCAN+U single point with band energies, 3 runs (18 atoms, spin-polarised): from 40 s (18 k-points, bands at 16 k-points) to 3.8 min (72 k-points, bands at 33 k-points) on 16 vCPUs (Intel Xeon), summing to 5.7 min.", "r²SCAN+U+SOC single point with band energies (18 atoms, 18 k-points, bands at 16 k-points): 2.8 min on 16 vCPUs (Intel Xeon).", "Together these used 5.2 vCPU-hours."]}}